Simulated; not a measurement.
{"formula": "V3Cr3Mn2", "space_group": "Pmmm", "property": "magnetic ground state among collinear orders", "method": {"name": "r²SCAN", "program": "dft", "known_error": "On metals of V to Ni other than oxides and halides in our tests, it told rightly whether a magnet has a net moment or is an antiferromagnet in 82 of 96, made strong magnets' net moments 14% too large on average, and gave moments to 13 of 22 that have no magnetic order. Its competing phases and elements may have used any of our builds. Put on one zero, their energies agreed within 0.13 meV per atom in nine of ten, but about one magnetic run in fifty ended in another state."}, "notes": ["The moments are spins alone, and a site's is that within a sphere whose radius is about 0.4 of its atom's shortest bond.", "A label such as V1 counts that element's sites, in the structure's order.", "Moments that are too large can reverse the polarisation's sign, as they do in iron.", "r²SCAN puts the magnetic metals Cr, Fe and Co too low in energy beside many of their compounds, so one that has been made can seem unstable, most of all where that element is among its competing phases.", "In our tests r²SCAN made most magnetic metals' net moments too large, a few by over half. A weak moment can be several times too large, and even a large one may not be real.", "r²SCAN's large moments on V or Cr made several metals' volumes over 5% too large in our tests."], "caution": "Some of these results are doubtful; see the notes after them.", "structure": {"cell": {"a": 4.17, "b": 4.187, "c": 5.94}, "sites": [["V", "1a", 0, 0, 0], ["V", "1c", 0, 0, 0.5], ["V", "1f", 0.5, 0.5, 0], ["Cr", "1h", 0.5, 0.5, 0.5], ["Cr", "2r", 0, 0.5, 0.2508], ["Mn", "2s", 0.5, 0, 0.2495]], "relaxed_in": "r²SCAN", "starting_structure": "a calculated one from the Alexandria database"}, "values": {"magnetic_order": "ferrimagnetic", "kind_of_order_is_decided_in_this_method": true, "net_moment_μB_per_formula_unit": 0.76, "magnetisation_T": 0.086, "site_moments_μB": {"V1": -1.64, "V2": -1.69, "V3": -1.68, "Cr1": -2.58, "Cr2": 2.07, "Mn": 2.58}, "spin_polarisation_at_fermi_level_percent": -48, "list_of_orders": [{"order": "the ground state's order (spins opposed in all of the Mn–V1 pairs at 2.56 Å)", "energy_meV_per_magnetic_atom": 0}, {"order": "spins opposed in half of the Mn–V1 pairs at 2.56 Å (0.6 to 0.9 μB on V, 1.0 to 1.8 μB on Cr and 1.8 μB on Mn)", "energy_meV_per_magnetic_atom": 194}, {"order": "no moments", "energy_meV_per_magnetic_atom": 214}]}, "ground_state": {"method": "r²SCAN", "program": "dft", "energy_above_hull_meV_per_atom": 21}, "notes_on_the_results": {"notes": ["By their coarse meshes of k-points, the list's energies can be several meV off.", "The polarisation is averaged over about 0.1 eV, and is negative since it favours the minority spin.", "Spins are opposed in all of the Cr1–Cr2 pairs at 2.56 Å and in all of the Mn–V1 pairs at 2.56 Å.", "This is the lowest state found from 58 collinear starts. The list's distances and energies, per V or Cr or Mn atom, are from rougher runs with fewer k-points, on the structure relaxed from parallel spins. Some spins of a parallel start turned over by themselves, so there is no relaxed parallel state to compare with."]}}